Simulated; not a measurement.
{"formula": "GaSnBi2", "space_group": "P4/mmm", "property": "optical response and colour of a metal", "method": {"name": "r²SCAN+rVV10", "program": "dft", "known_error": "In our tests on 21 metals, its reflectance near 633 nm missed the measured one by 4 percentage points in the median, but by 19 to 28 in copper, TiN and AuAl₂, and in an earlier test by 38 in VN."}, "notes": ["The spectrum is that of independent particles, without local fields or spin–orbit coupling. The free electrons' damping isn't calculated, but taken as 0.1 eV. The transitions between bands are smeared by 0.1 eV, and their lifetimes, which would smooth peaks and dips, are left out.", "A reflectance is a flat surface's at normal incidence, and the colour is that of its mirror reflection in daylight. They and ε are means over polarisations. The film is free-standing and has that mean ε, and the sunlight is AM1.5G. The sphere is far smaller than the wavelength, and a value for a range is a mean over photon energy. The dip is the lowest clear local minimum from 390 to 750 nm, and its place is only rough.", "The lowest plasmon is taken as the first energy at which ε₁ rises through zero with an ε₂ under 2, or under 5 if that zero is sharp. The strongest peak of energy loss can lie far higher. Over 8 eV ε₁ often grazes zero, so the plasmon can be many eV wide, and another zero could have counted. Its energy hasn't been tested against measurement."], "values": {"unscreened_plasma_energy_of_free_electrons_eV": 8.13, "least_unscreened_plasma_energy_over_polarisations_eV": 7.57, "polarisation_of_plasmon_and_onset": "none, as they are those of the mean ε", "lowest_plasmon_eV": 13.39, "interband_onset_eV": null, "reflectance_percent": {"450 nm": 77, "550 nm": 77, "633 nm": 77, "650 nm": 77}, "permittivity_at_633_nm": {"ε1": -27, "ε2": 34}, "dip_in_reflectance": {"wavelength_nm": 390, "reflectance_percent": 76}, "interband_ε2": {"0.5 eV": 107, "0.75 eV": 74, "1 eV": 48, "1.25 eV": 49, "1.5 eV": 43, "2 eV": 32, "3 eV": 14, "5 eV": 2.2}, "plasmonic_quality_−ε1/ε2_at_633_nm": 0.8, "colour_CIELAB": {"L*": 91, "a*": 0, "b*": 0, "C*": 0}, "sunlight_absorbed_by_an_opaque_piece_percent": 20, "daylight_through_a_10_nm_film_percent": 10, "width_of_hyperbolic_range_eV": 0.0, "absorption_of_a_small_sphere_in_water_um2_per_um3": {"400 to 700 nm": 6.7, "700 to 1350 nm": 2.1}, "mean_interband_ε2_from_800_to_2500_nm": 61}, "structure": {"cell": {"a": 4.83, "c": 4.727}, "sites": [["Ga", "1a", 0, 0, 0], ["Sn", "1c", 0.5, 0.5, 0], ["Bi", "2e", 0, 0.5, 0.5]], "relaxed_in": "r²SCAN+rVV10", "starting_structure": "a calculated one from the Alexandria database"}, "ground_state": {"method": "r²SCAN+rVV10", "program": "dft", "energy_above_hull_meV_per_atom": 218, "magnetic_order": "none"}, "notes_on_the_results": {"notes": ["The free electrons' plasma energy is 8.13 eV (8.4 across c and 7.6 along c). With the transitions between bands, the lowest plasmon lies at 13.39 eV, where the mean ε₁ rises through zero and ε₂, with the free electrons' part, is 0.40.", "The mean ε₂ of the transitions between bands is already over 1 at 0.3 eV, the lowest energy that is looked at, so no onset is given. A clear window, in which it stays under 1 just above the plasmon, is looked for only where the plasmon lies under 5 eV.", "At 633 nm, depending on the polarisation, it reflects 79% across c and 74% along c, a contrast of 5 points.", "The absorption of a small sphere of it in water has no strong, clear peak between 0.5 and 5 eV, but rises to 40 μm² per μm³ by 5 eV. The sphere's plasmon needs ε₁ near −3.5 and a small ε₂.", "The remaining notes are on the crystal's structure and ground state.", "Spin–orbit coupling takes the ground state's density of states at the Fermi level from 0.52 to 0.63 per eV per atom."]}, "run_times": {"this_property": ["r²SCAN+rVV10 single point with independent-particle optics (4 atoms, 588 k-points, 294-point k-mesh for the optics, 62 bands, k·p interpolation between the k-points): 47 s on 4 vCPUs (Intel Xeon)."]}}